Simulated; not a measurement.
{"formula": "C8H22N2O7", "space_group": "P2_1", "property": "effective masses", "method": {"name": "r²SCAN+rVV10 without spin–orbit coupling or phonons, as the bare bands' conductivity masses, averaged over each edge's carriers at 300 K", "program": "The DFT code and BoltzTraP2 26.3.1"}, "notes": ["A carrier's mass is the harmonic mean over directions.", "The distance to the next band is the least at one k-point, among the states within 0.1 eV of the edge.", "A density-of-states mass gives the effective density of states at 300 K, and can lie under the conductivity mass where a band isn't parabolic.", "Coordinates of k are in the reciprocal axes of the conventional cell.", "The remaining notes are on the crystal's structure and ground state.", "In a crystal of molecules, the gap in r²SCAN+rVV10 was typically 35 to 45% narrower than by G₀W₀ in our tests."], "values": {"electron_mass_mₑ": 13, "electron_masses_by_direction_mₑ": {"along a": 6.2, "normal to the ab plane": 24, "along b": 49}, "electron_density_of_states_mass_mₑ": 9.2, "effective_density_of_conduction_states_at_300_K_per_cm3": 7.1e+20, "conduction_bottom_at": "zone-boundary point k = (0.5, 0, −0.5)", "distance_to_the_next_conduction_band_eV": 0.0, "hole_mass_mₑ": 18, "hole_masses_by_direction_mₑ": {"normal to the bc plane": 10, "along c": 28, "along b": 31}, "hole_density_of_states_mass_mₑ": 16, "effective_density_of_valence_states_at_300_K_per_cm3": 1.6e+21, "valence_top_at": "zone-boundary point k = (0.5, 0, 0)", "distance_to_the_next_valence_band_eV": 0.0}, "structure": {"cell": {"a": 4.695, "b": 15.624, "c": 8.568, "beta": 102.78}, "sites": [["C", "2a", 0.0168, 0, 0.1777], ["C", "2a", 0.0357, 0.3756, 0.0088], ["C", "2a", 0.067, 0.558, 0.9686], ["C", "2a", 0.0763, 0.5395, 0.6789], ["C", "2a", 0.1171, 0.4106, 0.86], ["C", "2a", 0.1897, 0.2563, 0.3118], ["C", "2a", 0.2023, 0.3535, 0.2962], ["C", "2a", 0.4472, 0.3916, 0.4248], ["H", "2a", -0.0056, 0.3796, 0.313], ["H", "2a", 0.0293, 0.2884, 0.7634], ["H", "2a", 0.0107, 0.123, 0.0622], ["H", "2a", -0.0025, 0.2325, 0.2263], ["H", "2a", 0.0453, 0.0986, 0.3543], ["H", "2a", 0.026, 0.037, 0.9317], ["H", "2a", 0.0306, 0.4979, 0.5744], ["H", "2a", 0.1392, 0.3574, 0.6418], ["H", "2a", 0.1665, 0.2406, 0.4326], ["H", "2a", 0.2124, 0.8617, 0.3293], ["H", "2a", 0.1284, 0.1247, 0.6526], ["H", "2a", 0.2546, 0.9914, 0.2074], ["H", "2a", 0.3045, 0.5607, 0.0107], ["H", "2a", 0.296, 0.6883, 0.5168], ["H", "2a", 0.3091, 0.5552, 0.7077], ["H", "2a", 0.3715, 0.652, 0.3641], ["H", "2a", 0.3544, 0.4137, 0.8771], ["H", "2a", 0.3389, 0.0449, 0.6773], ["H", "2a", 0.452, 0.3939, 0.1339], ["H", "2a", 0.3887, 0.1731, 0.8821], ["H", "2a", 0.4366, 0.2121, 0.1729], ["H", "2a", 0.4596, 0.7587, 0.0474], ["O", "2a", 0.2101, 0.6775, 0.4041], ["O", "2a", 0.2179, 0.8513, -0.0053], ["O", "2a", 0.3276, 0.1057, 0.7031], ["O", "2a", 0.3612, 0.9359, 0.6168], ["O", "2a", 0.3763, 0.2208, 0.9543], ["O", "2a", 0.4411, 0.3729, 0.5679], ["O", "2a", 0.4477, 0.2157, 0.2883], ["N", "2a", 0.008, 0.3506, 0.7252], ["N", "2a", 0.2454, 0.3781, 0.1406]], "relaxed_in": "r²SCAN+rVV10", "starting_structure": "a measured one from the Crystallography Open Database"}, "ground_state": {"method": "r²SCAN+rVV10", "program": "dft", "energy_above_hull_meV_per_atom": 88, "magnetic_order": "none"}, "notes_on_the_results": {"notes": ["The valence band comes within 0.02 eV of its top at the zone-boundary point k = (0.5, 0, −0.5) too.", "The remaining notes are on the crystal's structure and ground state.", "Its volume ends 6% smaller than in the measured structure from which it began. The calculation leaves out thermal and zero-point expansion."], "on_the_method": {"known_error": "We have no test on crystals of molecules or on bands as narrow as its electrons' and holes', whose masses depend strongly on the functional, and whose real carriers often hop as small polarons."}}, "run_times": {"this_property": ["r²SCAN+rVV10 single point with band energies, 5 runs (78 atoms, 16 k-points): from 11 s (bands at 1 k-point) to 1.9 min (bands at 320 k-points) on 16 vCPUs (AMD EPYC), summing to 5.2 min.", "BoltzTraP2, band interpolation and Boltzmann transport (78 atoms, 9 bands, 179 irreducible k-points): 4 s on 4 vCPUs (AMD EPYC).", "Together these used 84 vCPU-minutes."]}}